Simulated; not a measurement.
{"material": "amorphous Ga₃₇Mg₂₉In₂₈Sn₆ oxide", "family": "amorphous oxide semiconductors", "design": {"base": "Ga", "second": "Sn", "second_percent": 6, "third": "In", "third_percent": 28, "fourth": "Mg", "fourth_percent": 29}, "nominal_atomic_percent": {"Ga": 15.51, "In": 11.74, "Mg": 12.16, "O": 58.07, "Sn": 2.52}, "method": "One cell of this glass, which learned potentials quenched from the melt and DFT then relaxed. One cell's values scatter about the glass's. Springs kept the hot anions from pairing. So fast a quench leaves more disorder than a real glass has, and the composition may really crystallise or unmix. VASP then calculated the cells in r²SCAN+rVV10 at one k-point, without spin. A learned potential proposes how the ions follow a strain or a field, and directions in which it slides are pinned. That can leave one cell's modulus a fifth too high. The moduli are Voigt's averages, an upper bound. Neighbours are counted within 1.32 times the cation's usual distance to its three nearest anions, and their means are over the cations. The mean bond length averages each kind of bond's median. The formation energy is from the elements' crystals and molecules, with no correction. The electrons' responses are plain r²SCAN's. The spectrum is of independent electrons on a finer mesh, with the empty bands raised by HSE06's shift. Tauc's line is fitted where α is 30,000 to 200,000 per cm, and no gap is given where it ends well below the cells' lowest transitions. The index is at 633 nm, from ε∞ in a finite field, with that spectrum's dispersion.", "check_against_measurements": {"summary": "Against measurements on dense films and bulk glasses of oxides and oxynitrides, this method's mean error, and its root-mean-square error in a change, were: density 1% low and 5% (45 cases); Young's modulus 18% low and 21% (29 cases); index 1% high and 3% (34 cases); dielectric constant κ 3% low and 37% (76 cases); Tauc gap 13% low and 23% (31 cases, and 1 with no value). Over amorphous materials of all sorts, they were 1% high and 2% for 50 bond lengths, and 1% high and 13% for 53 coordination numbers. No formation energy or thermal conductivity was compared.", "properties": {"density": {"bar": "met", "least_change_taken_as_resolved": "12%"}, "Young's modulus": {"bar": "missed, with an error in a change of 21% (23% among films), against a bar of 11% and 64% for predicting no change", "least_change_taken_as_resolved": "26%"}, "refractive index": {"bar": "missed, with an error in a change of 4.1% among films, against a bar of 3.5% and 19% for predicting no change", "least_change_taken_as_resolved": "7%"}, "dielectric constant κ": {"bar": "missed, with an error in a change of 37% (45% among films), against a bar of 15% and 90% for predicting no change", "least_change_taken_as_resolved": "57%"}, "mean bond length": {"bar": "missed, with an error in a change of 2.7% among films, against a bar of 2% and 22% for predicting no change", "least_change_taken_as_resolved": "4%"}, "mean coordination number": {"bar": "missed, with an error in a change of 13% (15% among films), against a bar of 10% and 69% for predicting no change", "least_change_taken_as_resolved": "17%"}}}, "atoms_in_the_cell": {"Ga": 16, "In": 12, "Mg": 12, "O": 58, "Sn": 2}, "density_g_per_cm3": 5.399, "youngs_modulus_gpa": 109.276, "mean_coordination": 4.952, "mean_bond_length_angstrom": 2.026, "formation_energy_ev_per_atom": -2.129, "static_dielectric_constant": 12.867, "refractive_index": 1.938, "bulk_modulus_gpa": 112.57, "shear_modulus_gpa": 40.829, "electronic_dielectric_constant": 3.61, "hse06_gap_between_levels_at_gamma_ev": 3.04, "failures": [], "structure_from_the_learned_potential": {"cubic_cell_side_angstrom": 10.699, "positions_angstrom": {"Ga": [[4.828, 1.122, 1.254], [6.662, 2.454, 9.764], [1.061, 2.918, 8.04], [9.388, 1.48, 2.525], [7.797, 7.723, 8.205], [5.712, 9.714, 3.52], [3.673, 0.754, 9.1], [7.744, 10.51, 10.667], [0.546, 9.722, 9.816], [9.731, 2.318, 5.351], [9.949, 7.709, 5.585], [5.972, 5.65, 8.701], [9.236, 1.437, 8.094], [2.942, 5.344, 7.476], [0.37, 5.097, 5.533], [7.083, 6.705, 2.598]], "In": [[3.078, 7.404, 4.841], [2.397, 4.335, 2.71], [8.429, 10.171, 5.734], [3.378, 8.055, 9.257], [5.261, 10.086, 6.772], [3.58, 1.616, 4.476], [9.96, 3.379, 10.625], [9.078, 7.083, 10.688], [1.655, 8.461, 1.694], [5.244, 2.995, 7.083], [10.195, 5.8, 2.603], [5.069, 4.806, 4.694]], "Mg": [[6.798, 1.966, 4.601], [1.697, 1.394, 1.212], [8.424, 4.646, 7.729], [3.549, 3.418, 10.177], [6.647, 7.579, 5.618], [1.475, 5.532, 10.6], [8.11, 4.731, 4.661], [8.667, 9.2, 2.844], [5.705, 8.555, 0.303], [0.676, 7.514, 8.037], [1.198, 0.107, 7.213], [4.108, 6.326, 1.46]], "O": [[10.407, 0.95, 4.06], [5.996, 5.759, 1.368], [7.937, 2.973, 0.488], [5.917, 10.577, 0.406], [3.585, 8.096, 0.669], [0.163, 1.799, 6.764], [1.438, 4.409, 6.955], [10.345, 0.122, 8.722], [0.7, 4.375, 3.845], [8.328, 1.39, 6.422], [3.991, 6.26, 6.27], [6.236, 8.415, 2.298], [1.306, 10.246, 0.675], [5.291, 1.166, 5.782], [5.182, 1.752, 8.721], [9.681, 6.155, 4.624], [9.482, 4.098, 6.031], [9.664, 3.196, 8.606], [10.661, 2.235, 1.447], [7.827, 1.057, 9.306], [2.353, 1.487, 8.114], [7.239, 10.688, 4.017], [10.231, 5.325, 0.463], [1.112, 6.954, 5.91], [8.359, 8.373, 4.742], [9.505, 7.434, 7.411], [7.991, 6.093, 9.284], [5.407, 2.814, 0.517], [8.705, 0.034, 1.532], [5.697, 3.165, 3.279], [8.185, 4.946, 2.643], [4.27, 4.496, 8.477], [6.824, 6.388, 7.166], [2.673, 2.275, 2.715], [1.431, 3.555, 9.776], [3.711, 5.88, 3.428], [1.39, 6.428, 1.888], [2.329, 0.242, 5.474], [6.776, 3.892, 8.579], [5.278, 7.153, 9.511], [3.131, 4.78, 0.792], [6.603, 6.178, 4.303], [1.735, 9.189, 8.405], [10.657, 9.007, 3.016], [3.343, 1.357, 0.121], [6.661, 3.749, 5.73], [2.141, 6.395, 8.83], [2.536, 8.921, 3.592], [0.168, 7.934, 10.131], [8.548, 2.57, 3.82], [4.356, 9.816, 8.578], [10.569, 9.544, 5.941], [3.753, 3.427, 5.575], [5.072, 8.788, 5.076], [4.608, 0.378, 2.924], [7.116, 9.151, 7.098], [8.726, 7.405, 1.986], [7.731, 8.726, 10.01]], "Sn": [[0.974, 10.086, 4.311], [6.706, 3.903, 1.749]]}}, "structure_relaxed_by_dft": {"cubic_cell_side_angstrom": 10.671, "positions_angstrom": {"Ga": [[4.804, 1.13, 1.261], [6.643, 2.413, 9.744], [1.057, 2.907, 8.019], [9.342, 1.493, 2.501], [7.773, 7.697, 8.186], [5.693, 9.695, 3.512], [3.666, 0.73, 9.084], [7.739, 10.475, 10.628], [0.562, 9.7, 9.789], [9.715, 2.328, 5.31], [9.93, 7.702, 5.555], [5.963, 5.615, 8.702], [9.219, 1.443, 8.047], [2.942, 5.315, 7.452], [0.361, 5.093, 5.521], [7.062, 6.691, 2.579]], "In": [[3.082, 7.403, 4.829], [2.38, 4.339, 2.705], [8.405, 10.151, 5.717], [3.371, 8.01, 9.233], [5.243, 10.076, 6.773], [3.576, 1.631, 4.47], [9.923, 3.368, 10.591], [9.06, 7.062, 10.656], [1.635, 8.426, 1.689], [5.232, 2.976, 7.074], [10.157, 5.773, 2.596], [5.052, 4.812, 4.698]], "Mg": [[6.786, 1.963, 4.602], [1.688, 1.397, 1.224], [8.392, 4.634, 7.702], [3.52, 3.411, 10.162], [6.625, 7.567, 5.617], [1.471, 5.51, 10.57], [8.08, 4.729, 4.652], [8.643, 9.178, 2.84], [5.69, 8.552, 0.286], [0.681, 7.495, 8.002], [1.201, 0.106, 7.186], [4.106, 6.318, 1.456]], "O": [[10.374, 0.95, 4.032], [5.978, 5.735, 1.345], [7.92, 2.912, 0.523], [5.909, 10.568, 0.403], [3.564, 8.077, 0.669], [0.164, 1.789, 6.732], [1.419, 4.405, 6.941], [10.334, 0.133, 8.693], [0.682, 4.333, 3.843], [8.292, 1.404, 6.382], [3.993, 6.264, 6.268], [6.21, 8.398, 2.275], [1.305, 10.226, 0.693], [5.28, 1.168, 5.759], [5.204, 1.68, 8.67], [9.646, 6.14, 4.605], [9.444, 4.092, 6.019], [9.641, 3.205, 8.572], [10.638, 2.245, 1.446], [7.828, 1.042, 9.265], [2.366, 1.489, 8.075], [7.231, 0.002, 3.99], [10.205, 5.31, 0.457], [1.123, 6.948, 5.89], [8.323, 8.355, 4.725], [9.487, 7.405, 7.392], [7.969, 6.053, 9.272], [5.377, 2.822, 0.502], [8.692, 0.021, 1.524], [5.66, 3.148, 3.279], [8.153, 4.933, 2.634], [4.256, 4.458, 8.471], [6.806, 6.35, 7.145], [2.661, 2.278, 2.712], [1.425, 3.538, 9.764], [3.704, 5.877, 3.424], [1.378, 6.395, 1.909], [2.34, 0.243, 5.467], [6.765, 3.855, 8.566], [5.268, 7.127, 9.501], [3.124, 4.778, 0.791], [6.582, 6.178, 4.292], [1.745, 9.164, 8.367], [10.623, 8.96, 3.031], [3.322, 1.362, 0.12], [6.642, 3.747, 5.721], [2.128, 6.366, 8.806], [2.54, 8.904, 3.571], [0.185, 7.908, 10.113], [8.51, 2.588, 3.796], [4.361, 9.757, 8.582], [10.55, 9.533, 5.923], [3.729, 3.437, 5.579], [5.055, 8.772, 5.073], [4.58, 0.384, 2.928], [7.091, 9.126, 7.074], [8.713, 7.393, 1.979], [7.715, 8.694, 9.977]], "Sn": [[0.984, 10.075, 4.29], [6.676, 3.883, 1.75]]}}, "run_times": ["melt and quench on the learned potential PET-MAD-S 1.6, 6 runs (98 to 100 atoms): 1,913 to 3,875 s each on 16 vCPUs (AMD EPYC, Intel Xeon).", "r²SCAN+rVV10 relaxation in VASP, 6 runs (98 to 100 atoms): 2,671 to 5,003 s each on 16 vCPUs (AMD EPYC, Intel Xeon).", "r²SCAN response to a field in VASP, 4 runs (98 to 100 atoms): 1,579 to 2,503 s each on 16 vCPUs (AMD EPYC, Intel Xeon).", "r²SCAN+rVV10 force constants in VASP, 4 runs (98 to 100 atoms): 1,246 to 1,952 s each on 16 vCPUs (AMD EPYC, Intel Xeon).", "r²SCAN+rVV10 elastic constants in VASP, 6 runs (98 to 100 atoms): 1,739 to 2,722 s each on 16 vCPUs (AMD EPYC, Intel Xeon).", "HSE06 levels in VASP, 4 runs (98 to 100 atoms): 179 to 387 s each on 16 vCPUs (AMD EPYC, Intel Xeon).", "r²SCAN optical spectrum in VASP, 4 runs (98 to 100 atoms): 1,092 to 1,839 s each on 16 vCPUs (AMD EPYC, Intel Xeon)."]}